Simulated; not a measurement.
{"formula": "ScF3", "space_group": "Pm-3m", "property": "the electronic and static permittivities, Born charges and optical vibrations at Γ", "method": {"name": "the dielectric response, starting from the crystal as relaxed in PBE+D3", "program": "our DFT code", "run_in": "PBE+D3", "as_run": ["Our DFT code calculated the response to a field and the vibrations at Γ by perturbation theory in PBE+D3, for the relaxed crystal."], "by_quantity": ["birefringence: PBE+D3, of the electrons alone, at long wavelengths; in size", "refractive index: PBE+D3, of the electrons alone, at long wavelengths"], "in_general": "Perturbation theory gives the electronic permittivity and, except in most magnets, the Born charges. Where it can't take the ground state's functional, another stands in. Harmonic vibrations give the ions' part. Against measurements, r²SCAN's electronic permittivity was typically 5% off (HSE06's 2%), at worst 31% high or 66% low, and the top frequency 3%. Across 120 crystals, r²SCAN's static permittivity was typically 4% off below 20, and 21% above. Our DFT code gives the electrons' response and force constants. A repeat uses VASP. Our own scripts take slopes where runs give only forces or Berry phases, impose symmetry and sum rules, find the modes, and apply Gonze and Lee's formulas."}, "notes": ["Our DFT code calculated the response to a field and the vibrations at Γ by perturbation theory in PBE+D3, for the relaxed crystal."], "values": {"electronic_permittivity": 2.23, "static_permittivity": 8.6, "refractive_index": 1.494, "birefringence": 0, "lowest_optical_vibration_at_Γ_in_cm⁻¹": 129, "highest_vibration_at_Γ_without_the_longitudinal_shift_in_cm⁻¹": 437, "highest_vibration_at_Γ_with_the_longitudinal_shift_in_cm⁻¹": 650}, "structure": {"cell": {"a": 4.049}, "sites": [["Sc", "1a", 0, 0, 0], ["F", "3d", 0.5, 0, 0]], "relaxed_in": "PBE+D3", "starting_structure": "a measured one from the Crystallography Open Database"}, "notes_on_the_results": {"notes": ["Electronic permittivity ε∞, with the ions held: 2.23. Well below the gap and above the vibrations, the mean gives a refractive index of 1.494.", "Born charges in e, as means over directions: Sc +3.98, F −1.33 (principal values −2.69, −0.65 and −0.65).", "Static permittivity, with the ions free and the cell held: 8.58. Of the 6.35 that the ions add to the mean, 4.12 comes from the vibration at 191 cm⁻¹ (kinetic energy 61% F and 39% Sc) and 2.22 from that at 437 cm⁻¹ (83% F and 17% Sc). The polar vibrations' mean frequency, weighted by what each adds and taken over inverse squares, is 226 cm⁻¹.", "Optical vibrations at Γ, without the longitudinal shift, in cm⁻¹: 129 (×3), 191* (×3), 437* (×3). Those marked * are infrared-active. The lowest one's kinetic energy is 100% F, and the highest one's 83% F and 17% Sc. With the field that a long polar wave brings, the highest frequency in any direction is 650 cm⁻¹, and that vibration's kinetic energy is 64% F and 36% Sc."]}, "run_times": {"this_calculation": ["Our DFT code, PBE+D3 DFPT Γ-point phonons, permittivity and Born charges with their ground state (4 atoms, 128 k-points): 10 s on 4 vCPUs (Intel Xeon)."]}}